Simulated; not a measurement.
{"formula": "Rb4RuO4", "space_group": "I4/m", "property": "relaxed structure and formation energy", "method": {"name": "r²SCAN", "program": "dft", "known_error": "On oxides and halides in our tests, it missed measured formation enthalpies by 0.07 eV per atom and volumes by 1% on average. Its competing phases and elements may have used any of our builds. Put on one zero, their energies agreed within 0.13 meV per atom in nine of ten, but about one magnetic run in fifty ended in another state."}, "notes": ["A learned potential took the relaxation's first steps, and DFT finished it. No distortion of lower symmetry was looked for, except any that an order of spins or orbitals brings, so the crystal may be unstable against one.", "The hull is built from a list of measured and predicted phases of these elements, in the same method. Most of those were relaxed by a learned potential and then loosely by DFT, which in a few left the potential's cell as it was.", "In our tests the cohesive energies of 22 transition metals missed by 0.4 eV per atom on average, and a compound carries its elements' errors in proportion.", "The formation energy is relative to bcc Rb, hcp Ru and O₂ molecules.", "Our list of phases has no other structure of this formula, so none was compared.", "Its gap is called direct or indirect in the zone of the magnetic cell, which is twice as large as the crystal's primitive cell and folds its bands.", "The calculation leaves out spin–orbit coupling, which is strong on Ru, and can change or remove the moments, and with them the order and any gap.", "r²SCAN can choose the wrong magnetic order, or give one to a crystal that really has none."], "caution": "Some of these results are doubtful; see the notes after them.", "structure": {"cell": {"a": 8.136, "c": 5.655}, "sites": [["Rb", "8h", 0.2059, 0.4034, 0], ["Ru", "2a", 0, 0, 0], ["O", "8h", 0.0703, 0.7776, 0]], "relaxed_in": "r²SCAN", "before_relaxation": {"source": "a calculated one from the Alexandria database", "space_group": "I4/m", "cell": {"a": 8.335, "c": 5.72}, "sites": [["Rb", "8h", 0.2074, 0.3947, 0], ["Ru", "2a", 0, 0, 0], ["O", "8h", 0.0671, 0.779, 0]]}}, "values": {"formation_energy_eV_per_atom": -1.359, "energy_above_hull_meV_per_atom": 0, "cohesive_energy_eV_per_atom": 3.65, "band_gap_eV": 0.84, "gap_is_direct": false, "least_direct_gap_eV": 0.85, "density_g_per_cm3": 4.5, "volume_Å3_per_atom": 20.79, "magnetic_order": "antiferromagnetic", "kind_of_order_is_decided_in_this_method": true, "net_moment_μB_per_formula_unit": 0.0, "dimensions_of_bonding": 3, "is_polar": false, "nearest_neighbours_Å": {"Ru–O": 1.9, "Rb–O": 2.69}, "neighbours": {"Rb": "5 O at 2.69 to 3.24 Å", "Ru": "4 O at 1.90 Å [RuO₄ square]", "O": "1 Ru at 1.90 Å and 5 Rb at 2.69 to 3.24 Å"}, "shortest_distances_of_other_pairs_Å": {"Rb–Rb": 3.56, "Rb–Ru": 3.69}, "lowest_mixture_of_other_formulas": [{"formula": "Rb3RuO3", "space_group": "Cmcm", "share_of_atoms": 0.518, "formation_energy_eV_per_atom": -1.318, "structure_is_from": "Alexandria"}, {"formula": "Rb4RuO5", "space_group": "P-1", "share_of_atoms": 0.37, "formation_energy_eV_per_atom": -1.461, "structure_is_by_analogy": true}, {"formula": "Rb2O", "space_group": "Fm-3m", "share_of_atoms": 0.111, "formation_energy_eV_per_atom": -1.059, "structure_is_from": "the Materials Project"}], "energy_above_that_mixture_meV_per_atom": -17}, "notes_on_the_results": {"notes": ["The relaxed crystal is itself among the listed phases, one from Alexandria.", "Without a U, the gap in r²SCAN of a compound with moments on an open d shell can be several times too narrow."]}, "run_times": {"relaxation_and_ground_state": ["The learned potential PET-MAD, first guess at the structure, which DFT may not use (9 atoms): 15 s on 4 vCPUs (Intel Xeon).", "r²SCAN single point, 6 runs: from 9 s (9 atoms, 96 k-points, light settings) to 26 s (9 atoms, 256 k-points, spin-polarised) on 4 vCPUs (Intel Xeon), summing to 1.7 min.", "r²SCAN single point, 3 runs (18 atoms, spin-polarised): from 8 s (48 k-points, light settings) to 33 s (128 k-points) on 16 vCPUs (Intel Xeon), summing to 58 s.", "r²SCAN relaxation (9 atoms, 96 k-points, spin-polarised, 6 steps): 6 s on 16 vCPUs (Intel Xeon).", "r²SCAN single point with band energies, 2 runs (18 atoms, 128 k-points, spin-polarised): 44 s (bands at 215 k-points) and 44 s (bands at 91 k-points) on 16 vCPUs (Intel Xeon).", "Together these used 48 vCPU-minutes."]}}